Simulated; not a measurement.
{"formula": "Ag3Au4Al2", "space_group": "C2/m", "property": "plasma frequency and Fermi velocity", "method": {"name": "r²SCAN", "program": "The DFT code and BoltzTraP2 26.3.1", "known_error": "In our tests on 28 metals, its plasma frequencies missed the measured ones by 13% in the median and were mostly too high, most of all in the magnets Fe and FeSn, at 1.7 and 2.6 times the measured."}, "notes": ["BoltzTraP2 interpolated the bands from 2881 irreducible k-points. The sums over the Fermi surface are at 300 K, without spin–orbit coupling. The plasma frequency is Drude's, unscreened. All electrons are taken to have one mean free path λ, which isn't calculated. Correlations that make electrons heavier are left out."], "values": {"plasma_frequency_eV": 6.31, "rms_fermi_velocity_1e5_m_per_s": 10.7, "resistivity_times_mean_free_path_1e-16_ohm_m2": 13.7, "lowest_plasma_frequency_eV": 5.63, "highest_plasma_frequency_eV": 6.77, "resistivity_times_mean_free_path_along_best_axis_1e-16_ohm_m2": 11.8, "resistivity_times_mean_free_path_along_worst_axis_1e-16_ohm_m2": 17.3}, "structure": {"cell": {"a": 9.586, "b": 3.523, "c": 9.447, "beta": 107.18}, "sites": [["Ag", "2a", 0, 0, 0], ["Ag", "4i", 0.3417, 0, 0.4477], ["Au", "4i", 0.0147, 0, 0.3131], ["Au", "4i", 0.3103, 0, 0.1204], ["Al", "4i", 0.3239, 0, 0.7656]], "relaxed_in": "r²SCAN", "starting_structure": "a calculated one from the Alexandria database"}, "ground_state": {"method": "r²SCAN", "program": "dft", "energy_above_hull_meV_per_atom": 54, "magnetic_order": "none"}, "notes_on_the_results": {"notes": ["The plasma frequency is 6.77 eV at 13° from [10−1], 6.47 along b and 5.63 at 14° from [101], with a root mean square of 6.31. On their own k-mesh, these sums have 0.22 states per eV and atom at the Fermi level.", "The resistivity times λ is 11.8 × 10⁻¹⁶ Ω m² at 14° from [10−1], 13.2 along b and 17.3 at 15° from [101], with a harmonic mean of 13.7."]}, "run_times": {"this_property": ["r²SCAN single point with band energies, 10 runs (9 atoms, 288 k-points): from 10 s (bands at 148 k-points) to 25 s (bands at 960 k-points) on 16 vCPUs (AMD EPYC), summing to 2.9 min.", "BoltzTraP2, band interpolation and Boltzmann transport, 4 runs (9 atoms, 6 bands): from 13 s (148 irreducible k-points) to 48 s (2,881 irreducible k-points) on 4 vCPUs (AMD EPYC), summing to 91 s.", "Together these used 52 vCPU-minutes."]}}